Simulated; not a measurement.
{"series": "On bare rutile TiO₂(110), one Ti atom takes one CH₃COO after another", "what_changes": "their number", "about": "These values are gathered from the members' own records, and the series may have further members that aren't given here. A pair of members is compared in the methods that have both. The methods disagree on it if two put it in opposite orders, each by more than any stated margin, and it's otherwise too close to tell if one is within that margin. Signs are counted likewise. A percentage is null where the mean size is within the margin. Agreement between methods doesn't show that they're right.", "quantities": [{"quantity": "the energy to take up the last ligand from its acid, in eV", "methods_and_checks": ["A model of a step in thermal atomic layer etching. Materials and reagents are varied systematically, so this pair needn't be a known or workable etch. Each value is the energy of its equation's right side less the left, so a large positive one is a very unfavourable step. What isn't in square brackets is a gas. Each gas is the one written molecule, though some would condense or form dimers, as those of Al and Ga do strongly. Plane-wave PAW DFT, with no zero-point terms. Learned potentials proposed the structures, r²SCAN+rVV10 converged them, and any other method is a single point on those. RPBE has no dispersion term, so can put a state that dispersion binds, as it does a large adsorbed molecule, far too high. This sort missed our check against whether acetylacetone etches oxide powders continuously, a little or not at all, which tests only an order. Over 9 cases, the energy of an atom's whole removal from one flat face in r²SCAN+rVV10 put 7 of 20 like pairs (35%) in the measured order, where the mark was 75% and chance gives 50%. So these energies alone don't tell which oxides an acid etches. No other acid was tested. Split afterwards, 4 of 6 pairs of one valence were right, but only 3 of the other 14. The likely reason is that these energies lack the entropy of the gas that is used up, and so favour a metal that takes more ligands. With two or more ligands on the atom, one search alone can miss a far lower form. "], "members": [{"member": "1", "note": "[surface] + CH₃COOH → [Ti with 1 CH₃COO, 1 H]. Its own record lists a doubt.", "r²SCAN+rVV10": -2.29, "HSE06-D3(BJ)": -2.24, "rev-vdW-DF2": -1.96, "RPBE": -0.83, "ωB97M-V": -2.32}, {"member": "2", "note": "[Ti with 1 CH₃COO, 1 H] + CH₃COOH → [Ti with 2 CH₃COO, 2 H]. By a learned potential, the surface with 2 CH₃COO on its Ti atom and 2 H on its O atoms is metastable by about 1.2 eV. Its own record lists a doubt.", "r²SCAN+rVV10": -0.93, "HSE06-D3(BJ)": -0.77, "rev-vdW-DF2": -0.71, "ωB97M-V": -0.9}, {"member": "3", "note": "[Ti with 2 CH₃COO, 2 H] + CH₃COOH → [Ti with 3 CH₃COO, 3 H]. With 3 CH₃COO, the Ti atom has moved 2.2 Å from its site, and is already partly removed. By a learned potential, the surface with 2 CH₃COO on its Ti atom and 2 H on its O atoms is metastable by about 1.2 eV. Its own record lists a doubt.", "r²SCAN+rVV10": -0.75, "HSE06-D3(BJ)": -0.73, "rev-vdW-DF2": -0.63, "RPBE": -0.09, "ωB97M-V": -0.72}, {"member": "4", "note": "[Ti with 3 CH₃COO, 3 H] + CH₃COOH → [Ti with 4 CH₃COO, 4 H]. With 3 CH₃COO, the Ti atom has moved 2.2 Å from its site, and is already partly removed. With 4 CH₃COO, 1 of the surface's own O has changed site. That state's energy includes this, on which the methods can differ much. With 4 CH₃COO, the Ti atom has moved 5.0 Å from its site, and is already partly removed. By a learned potential, the surface with 4 CH₃COO on its Ti atom and 4 H on its O atoms is metastable by about 0.5 eV. Its own record lists a doubt.", "r²SCAN+rVV10": -1.15, "HSE06-D3(BJ)": -1.04, "rev-vdW-DF2": -0.95, "RPBE": 0.37, "ωB97M-V": -1.29}]}]}